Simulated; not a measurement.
{"series": "The size of F on a site of N in metals", "what_changes": "the host", "about": "These values are gathered from the members' own records, and the series may have further members that aren't given here. A pair of members is compared in the methods that have both. The methods disagree on it if two put it in opposite orders, each by more than any stated margin, and it's otherwise too close to tell if one is within that margin. Signs are counted likewise. A percentage is null where the mean size is within the margin. Agreement between methods doesn't show that they're right.", "quantities": [{"quantity": "the relaxation volume, in Å³", "methods_and_checks": ["Plane-wave PAW DFT, from supercells' stresses, with each method on its own lattice. On about 4×4×4 k-points the main method (PBEsol, or RPBE in Fe, Co and Ni) missed 63 measured volumes of solutes and vacancies in elemental metals by just over 25% of their mean size on average, with every clear sign right, which narrowly fails a mark that was set beforehand. It was worst in iron and for both vacancies that were checked, whose contractions came out about twice the measured ones. No compound was checked. The series' departures from straight lines depend on the k-mesh, and are unsure."], "members": [{"member": "WC-type TaN", "PBEsol": 3.2, "r²SCAN": 3.1, "RPBE": 4.1}, {"member": "rock-salt TiN", "PBEsol": 4.3, "r²SCAN": 4.4, "RPBE": 5.5}, {"member": "rock-salt ZrN", "PBEsol": 3.7, "r²SCAN": 4.0, "RPBE": 5.0}], "agreement": {"margin": 0.7, "all methods": {"on_each_member's_sign": {"agree": 3, "disagree": 0}, "on_each_pair's_order": {"agree": 1, "disagree": 0, "too_close_to_tell": 2}}, "r²SCAN against PBEsol": {"on_each_member's_sign": {"agree": 3, "disagree": 0}, "on_each_pair's_order": {"agree": 1, "disagree": 0, "too_close_to_tell": 2}, "mean_difference": 0.1, "mean_absolute_difference_as_percent_of_the_mean_size": 4.5, "mean_absolute_difference_in_changes_between_members_as_percent_of_their_mean_size": 36.4}, "RPBE against PBEsol": {"on_each_member's_sign": {"agree": 3, "disagree": 0}, "on_each_pair's_order": {"agree": 1, "disagree": 0, "too_close_to_tell": 2}, "mean_difference": 1.13, "mean_absolute_difference_as_percent_of_the_mean_size": 30.4, "mean_absolute_difference_in_changes_between_members_as_percent_of_their_mean_size": 36.4}}}]}